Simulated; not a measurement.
{"formula": "CdBr2·2H2O", "space_group": "C2/m", "property": "band gap", "method": {"name": "HSE06, without phonons or spin–orbit coupling, but for the values that name the coupling", "program": "dft", "known_error": "In our tests on crystals other than halides to which it gave 4 to 6 eV, HSE06 missed 14 measured band gaps by 0.4 eV on average, nearly always too narrow, and 28 edges of absorption by as much, either way."}, "notes": ["Coordinates of k are in the reciprocal axes of the conventional cell."], "structure": {"cell": {"a": 7.653, "b": 9.261, "c": 3.924, "beta": 97.02}, "sites": [["Cd", "2a", 0, 0, 0], ["O", "4g", 0, 0.2469, 0], ["H", "8j", 0.0771, 0.3091, 0.1505], ["Br", "4i", 0.2541, 0, 0.5554]], "relaxed_in": "r²SCAN+rVV10", "starting_structure": "a calculated one from the Alexandria database"}, "values": {"band_gap_eV": 4.32, "gap_type": "indirect, but nearly direct", "valence_top_at": "zone-boundary point k = (0, 0, 0.5)", "conduction_bottom_at": "Γ", "least_direct_gap_eV": 4.34, "least_direct_gap_at": "Γ", "band_gap_with_spin_orbit_eV": 4.29}, "ground_state": {"method": "r²SCAN+rVV10", "program": "dft", "energy_above_hull_meV_per_atom": 21, "band_gap_eV": 3.63, "magnetic_order": "none"}, "notes_on_the_results": {"notes": ["The gap with spin–orbit coupling is HSE06's, less the 0.03 eV that the coupling takes from the gap in r²SCAN on this structure."]}, "run_times": {"this_property": ["HSE06 single point with band energies (9 atoms, 36 k-points, bands at 4 k-points): 15 s on 16 vCPUs (Intel Xeon).", "r²SCAN single point, 2 runs (9 atoms): 6 s (72 k-points) and 15 s (288 k-points) on 4 vCPUs (Intel Xeon).", "r²SCAN single point with band energies, 2 runs (9 atoms, 72 k-points): 6 s (bands at 10 k-points) and 10 s (bands at 132 k-points) on 4 vCPUs (Intel Xeon).", "r²SCAN+SOC single point with band energies (9 atoms, 72 k-points, with a search for the band edges over many further k-points): 13 s on 16 vCPUs (Intel Xeon).", "Together these used 9.9 vCPU-minutes.", "Of these, the runs added for a study of the band edges with spin–orbit coupling (methods run: r²SCAN, r²SCAN+SOC) used 5.9 vCPU-minutes.", "A calculation may also rest on runs that weren't added for it."]}}